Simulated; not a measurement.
{"formula": "Bi3(O2)(PO4)3", "space_group": "C2", "property": "band gap", "method": {"name": "HSE06, without phonons or spin–orbit coupling, but for the values that name the coupling", "program": "dft", "known_error": "We have no test on such magnets, and in our tests on 44 magnetic insulators of 3d metals HSE06 missed the measured gap by 0.7 eV on average."}, "notes": ["The least direct gap is taken within one spin.", "HSE06's band edges were sought on its k-mesh, at points where the ground state's bands lie at or near their edges, and where its own levels pointed to a narrower gap. So a place that symmetry doesn't fix is usually taken from those bands, and is only rough.", "That is with the moments along c, and is only an estimate, since a magnet's band edges may be other states in the two methods.", "Coordinates of k are in the reciprocal axes of the conventional cell.", "The remaining notes are on the crystal's structure and ground state.", "r²SCAN can choose the wrong magnetic order, or give one to a crystal that really has none."], "caution": "The crystal's structure or ground state is in some doubt; see the notes after the results.", "values": {"band_gap_eV": 4.55, "gap_type": "between opposite spins", "valence_top_at": "zone-boundary point k = (1, 0, −0.5)", "conduction_bottom_at": "near k = (0.07, 0.42, 0.5)", "least_direct_gap_eV": 4.59, "least_direct_gap_at": "zone-boundary point k = (0.5, 0.5, −0.5)", "band_gap_with_spin_orbit_eV": 4.54, "sizes_of_the_largest_moments_within_atomic_spheres_μB": {"O": 0.56}}, "structure": {"cell": {"a": 12.227, "b": 7.071, "c": 6.471, "beta": 90.53}, "sites": [["Bi", "2a", 0, 0, 0], ["Bi", "4c", 0.2444, 0.7321, 0.333], ["P", "2b", 0, 0.042, 0.5], ["P", "4c", 0.2217, 0.709, 0.8316], ["O", "4c", 0.0154, 0.4436, 0.0888], ["O", "4c", 0.0607, 0.9203, 0.3398], ["O", "4c", 0.0796, 0.1653, 0.6275], ["O", "4c", 0.1214, 0.7712, 0.9569], ["O", "4c", 0.1879, 0.1747, 0.0052], ["O", "4c", 0.1974, 0.529, 0.7042], ["O", "4c", 0.2453, 0.3597, 0.3286]], "relaxed_in": "r²SCAN", "starting_structure": "a calculated one from the Alexandria database"}, "ground_state": {"method": "r²SCAN", "program": "dft", "energy_above_hull_meV_per_atom": 17, "band_gap_eV": 3.0, "band_gap_with_spin_orbit_eV": 2.99, "magnetic_order": "ferromagnetic", "kind_of_order_is_decided_in_this_method": false}, "notes_on_the_results": {"notes": ["The valence top is in the majority spin, and the conduction bottom in the other.", "The gap with spin–orbit coupling is HSE06's, less the 0.01 eV that the coupling takes from the gap in r²SCAN on this structure.", "The remaining notes are on the crystal's structure and ground state.", "Learned potentials relaxed some other structures of this formula and put them higher, and DFT didn't calculate them, so one may still be lower.", "The magnetic order is undecided, since the lowest states are too close to rank with confidence."]}, "run_times": {"this_property": ["HSE06 single point with band energies (20 atoms, 3×3×3 k-mesh, bands at 9 k-points, spin-polarised): 1.8 min on 16 vCPUs (AMD EPYC)."]}}